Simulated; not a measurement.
{"material": "amorphous Si₇₈Al₂₂ oxide", "family": "silicate glasses and oxynitrides", "design": {"base": "Si", "second": "Al", "second_percent": 22, "third": null, "third_percent": 0, "fourth": null, "fourth_percent": 0, "nitrogen": 0}, "nominal_atomic_percent": {"Al": 7.61, "O": 65.4, "Si": 26.99}, "method": "One cell of this glass, which learned potentials quenched from the melt and DFT then relaxed. One cell's values scatter about the glass's. Springs kept the hot anions from pairing. So fast a quench leaves more disorder than a real glass has, and the composition may really crystallise or unmix. VASP then calculated the cells in r²SCAN+rVV10 at one k-point, without spin. A cell counts as relaxed if no force is over 0.15 eV/Å. A learned potential proposes how the ions follow a strain or a field, and directions in which it slides are pinned. That can leave one cell's modulus a fifth too high. The moduli are Voigt's averages, an upper bound. Neighbours are counted within 1.32 times the cation's usual distance to its three nearest anions, and their means are over the cations. The mean bond length averages each kind of bond's median. The formation energy is from the elements' crystals and molecules, whose runs had their own cutoff and k-meshes, with no correction. The electrons' responses are plain r²SCAN's. The spectrum is of independent electrons on a finer mesh, with the empty bands raised by HSE06's shift. Tauc's line is fitted where α is 30,000 to 200,000 per cm, and no gap is given where it ends well below the cells' lowest transitions. The index is at 633 nm, from ε∞ in a finite field, with that spectrum's dispersion.", "check_against_measurements": {"summary": "Against measurements on dense films and bulk glasses of oxides and oxynitrides, this method's mean error, and its root-mean-square error in a change, were: density 1% low and 5% (45 cases); Young's modulus 18% low and 21% (29 cases); index 1% high and 3% (34 cases); dielectric constant κ 3% low and 37% (76 cases); Tauc gap 13% low and 23% (31 cases, and 1 with no value). Over amorphous materials of all sorts, they were 1% high and 2% for 50 bond lengths, and 1% high and 13% for 53 coordination numbers. No formation energy or thermal conductivity was compared.", "properties": {"density": {"bar": "met", "least_change_taken_as_resolved": "12%"}, "Young's modulus": {"bar": "missed, with an error in a change of 21% (23% among films), against a bar of 11% and 64% for predicting no change", "least_change_taken_as_resolved": "26%"}, "refractive index": {"bar": "missed, with an error in a change of 4.1% among films, against a bar of 3.5% and 19% for predicting no change", "least_change_taken_as_resolved": "7%"}, "dielectric constant κ": {"bar": "missed, with an error in a change of 37% (45% among films), against a bar of 15% and 90% for predicting no change", "least_change_taken_as_resolved": "57%"}, "Tauc gap": {"bar": "missed, with an error in a change of 23%, against a bar of 9% and 39% for predicting no change", "least_change_taken_as_resolved": "26%"}, "mean bond length": {"bar": "missed, with an error in a change of 2.7% among films, against a bar of 2% and 22% for predicting no change", "least_change_taken_as_resolved": "4%"}, "mean coordination number": {"bar": "missed, with an error in a change of 13% (15% among films), against a bar of 10% and 69% for predicting no change", "least_change_taken_as_resolved": "17%"}}}, "atoms_in_the_cell": {"Al": 8, "O": 68, "Si": 28}, "density_g_per_cm3": 2.354, "youngs_modulus_gpa": 85.94, "mean_coordination": 4.0, "mean_bond_length_angstrom": 1.645, "formation_energy_ev_per_atom": -2.996, "bulk_modulus_gpa": 54.404, "shear_modulus_gpa": 34.745, "failures": [], "structure_from_the_learned_potential": {"cubic_cell_side_angstrom": 11.387, "positions_angstrom": {"Al": [[0.492, 6.53, 8.561], [3.344, 1.656, 2.929], [0.968, 11.152, 2.457], [6.7, 5.006, 3.869], [8.878, 2.46, 2.228], [8.776, 10.348, 10.436], [8.044, 5.83, 6.367], [2.463, 4.545, 1.877]], "O": [[7.997, 1.597, 3.408], [0.958, 7.652, 2.024], [8.263, 5.712, 4.529], [4.425, 0.901, 3.971], [11.117, 1.013, 5.188], [8.295, 5.457, 11.212], [10.118, 6.588, 9.308], [5.801, 2.852, 7.237], [6.528, 0.433, 5.378], [2.142, 9.968, 2.088], [2.067, 5.406, 4.831], [2.559, 1.731, 10.231], [8.108, 2.883, 8.486], [0.888, 5.083, 2.272], [0.936, 0.587, 0.812], [10.825, 5.184, 4.89], [3.67, 5.774, 1.741], [3.387, 1.185, 1.297], [10.003, 1.531, 1.315], [2.758, 10.687, 10.779], [11.18, 8.108, 7.788], [7.75, 2.903, 0.623], [6.188, 4.738, 9.005], [5.637, 9.889, 3.728], [7.421, 9.721, 11.348], [4.406, 6.492, 10.153], [5.27, 10.547, 10.034], [8.618, 7.29, 7.179], [6.3, 3.481, 4.617], [10.315, 10.662, 11.205], [3.493, 8.703, 9.257], [4.012, 3.969, 5.813], [10.574, 2.663, 7.841], [1.191, 3.68, 9.294], [8.882, 11.074, 4.924], [5.19, 5.919, 3.922], [8.308, 0.705, 10.29], [3.072, 3.446, 3.256], [6.363, 5.34, 6.348], [9.09, 4.57, 6.855], [2.267, 3.75, 0.391], [1.993, 9.306, 6.753], [3.79, 4.024, 9.656], [9.063, 9.16, 9.141], [3.681, 8.131, 2.79], [5.01, 9.918, 1.163], [10.196, 4.127, 10.088], [9.533, 3.882, 2.955], [0.743, 5.612, 7.153], [11.088, 1.669, 10.22], [0.643, 7.515, 5.36], [8.596, 2.051, 6.025], [6.153, 2.294, 9.926], [6.308, 0.68, 0.569], [1.642, 2.896, 5.358], [2.112, 0.446, 6.105], [1.728, 1.025, 3.517], [5.876, 7.619, 2.115], [2.869, 8.025, 0.296], [3.409, 11.036, 8.207], [4.286, 10.396, 5.829], [10.087, 6.477, 2.764], [7.158, 4.892, 2.204], [10.997, 10.586, 3.313], [10.845, 6.199, 0.308], [10.931, 9.868, 5.881], [1.764, 6.747, 9.653], [5.727, 4.659, 0.102]], "Si": [[2.756, 3.957, 4.852], [5.001, 5.006, 10.076], [9.807, 5.568, 10.65], [0.017, 6.337, 1.837], [6.543, 3.183, 8.623], [2.463, 3.348, 10.259], [5.172, 9.042, 2.471], [10.451, 10.955, 4.771], [0.698, 5.893, 5.576], [0.53, 8.739, 6.387], [5.628, 3.918, 6.011], [11.098, 3.005, 9.329], [7.189, 1.617, 10.977], [1.281, 1.362, 5.101], [9.106, 3.026, 7.208], [6.056, 10.528, 0.076], [7.962, 1.04, 4.905], [2.969, 10.624, 6.722], [2.475, 0.72, 0.083], [10.746, 0.775, 0.131], [4.651, 6.628, 2.627], [3.102, 7.447, 10.188], [7.223, 4.544, 0.675], [9.678, 5.252, 3.754], [2.318, 8.44, 1.738], [9.528, 7.91, 8.319], [3.754, 10.26, 9.571], [5.228, 11.143, 4.728]]}}, "structure_relaxed_by_dft": {"cubic_cell_side_angstrom": 11.381, "positions_angstrom": {"Al": [[0.496, 6.525, 8.563], [3.34, 1.663, 2.924], [0.971, 11.154, 2.452], [6.698, 4.991, 3.867], [8.873, 2.459, 2.222], [8.782, 10.344, 10.44], [8.033, 5.83, 6.37], [2.457, 4.534, 1.866]], "O": [[7.978, 1.593, 3.39], [0.957, 7.644, 2.024], [8.251, 5.696, 4.535], [4.417, 0.897, 3.958], [11.096, 1.019, 5.181], [8.29, 5.44, 11.202], [10.112, 6.588, 9.308], [5.775, 2.849, 7.25], [6.514, 0.44, 5.377], [2.146, 9.966, 2.105], [2.073, 5.417, 4.828], [2.573, 1.729, 10.216], [8.103, 2.869, 8.472], [0.884, 5.071, 2.274], [0.946, 0.593, 0.811], [10.822, 5.179, 4.889], [3.669, 5.759, 1.747], [3.396, 1.199, 1.292], [10.013, 1.548, 1.314], [2.759, 10.679, 10.777], [11.176, 8.102, 7.785], [7.753, 2.9, 0.628], [6.206, 4.738, 9.01], [5.635, 9.882, 3.724], [7.421, 9.713, 11.339], [4.411, 6.489, 10.162], [5.27, 10.558, 10.03], [8.617, 7.287, 7.178], [6.302, 3.473, 4.629], [10.32, 10.659, 11.209], [3.501, 8.699, 9.258], [4.005, 3.961, 5.805], [10.569, 2.648, 7.823], [1.199, 3.675, 9.268], [8.862, 11.072, 4.913], [5.193, 5.91, 3.931], [8.314, 0.706, 10.298], [3.065, 3.449, 3.25], [6.354, 5.332, 6.363], [9.081, 4.573, 6.859], [2.265, 3.762, 0.369], [1.981, 9.314, 6.752], [3.801, 4.02, 9.631], [9.075, 9.164, 9.142], [3.681, 8.121, 2.795], [5.006, 9.904, 1.158], [10.197, 4.125, 10.063], [9.528, 3.875, 2.958], [0.742, 5.612, 7.153], [11.09, 1.669, 10.208], [0.634, 7.515, 5.354], [8.585, 2.061, 6.005], [6.154, 2.29, 9.932], [6.313, 0.677, 0.585], [1.631, 2.904, 5.352], [2.102, 0.456, 6.098], [1.726, 1.033, 3.511], [5.875, 7.605, 2.118], [2.878, 8.021, 0.307], [3.405, 11.038, 8.203], [4.272, 10.392, 5.819], [10.073, 6.472, 2.765], [7.148, 4.885, 2.205], [10.988, 10.59, 3.301], [10.839, 6.184, 0.309], [10.908, 9.861, 5.871], [1.765, 6.743, 9.658], [5.721, 4.64, 0.104]], "Si": [[2.75, 3.961, 4.843], [5.006, 5.004, 10.07], [9.802, 5.559, 10.642], [0.014, 6.33, 1.84], [6.541, 3.176, 8.625], [2.47, 3.346, 10.234], [5.172, 9.033, 2.467], [10.435, 10.951, 4.761], [0.7, 5.894, 5.574], [0.522, 8.742, 6.383], [5.618, 3.914, 6.02], [11.1, 2.999, 9.307], [7.191, 1.615, 10.983], [1.269, 1.369, 5.092], [9.102, 3.023, 7.196], [6.055, 10.522, 0.078], [7.945, 1.048, 4.894], [2.959, 10.628, 6.717], [2.484, 0.724, 0.081], [10.752, 0.784, 0.131], [4.648, 6.616, 2.635], [3.105, 7.445, 10.191], [7.217, 4.535, 0.678], [9.669, 5.247, 3.759], [2.317, 8.436, 1.745], [9.528, 7.906, 8.32], [3.755, 10.259, 9.566], [5.22, 11.137, 4.722]]}}, "run_times": ["melt and quench on the learned potential PET-MAD-S 1.6, 2 runs (101 to 104 atoms): 3,274 to 3,720 s each on 4 vCPUs (Intel Xeon).", "r²SCAN+rVV10 relaxation in VASP, 6 runs (101 to 104 atoms): 225 to 570 s each on 16 vCPUs (AMD EPYC, Intel Xeon).", "r²SCAN response to a field in VASP, 4 runs (101 to 104 atoms): 794 to 2,216 s each on 16 vCPUs (AMD EPYC, Intel Xeon).", "r²SCAN response to a field in VASP (again, by damped steps, as the Born charges had missed their sum rule), 3 runs (101 to 104 atoms): 963 to 2,648 s each on 16 vCPUs (AMD EPYC, Intel Xeon).", "r²SCAN+rVV10 force constants in VASP, 4 runs (101 to 104 atoms): 463 to 755 s each on 16 vCPUs (AMD EPYC, Intel Xeon).", "r²SCAN+rVV10 elastic constants in VASP, 6 runs (101 to 104 atoms): 578 to 1,223 s each on 16 vCPUs (AMD EPYC, Intel Xeon).", "HSE06 levels in VASP, 4 runs (101 to 104 atoms): 112 to 204 s each on 16 vCPUs (AMD EPYC, Intel Xeon).", "r²SCAN optical spectrum in VASP, 4 runs (101 to 104 atoms): 370 to 792 s each on 16 vCPUs (AMD EPYC, Intel Xeon).", "melt and quench on the learned potential PET-MAD-S 1.6 (with VASP's single points, to correct its pressure), 4 runs (101 to 104 atoms): 5,660 to 9,640 s each on 4 vCPUs (AMD EPYC)."]}